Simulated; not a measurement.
{"formula": "NbMo4Ir5", "space_group": "P4/mmm", "property": "plasma frequency and Fermi velocity", "method": {"name": "r²SCAN", "program": "The DFT code and BoltzTraP2 26.3.1", "known_error": "In our tests on 28 metals, its plasma frequencies missed the measured ones by 13% in the median and were mostly too high, most of all in the magnets Fe and FeSn, at 1.7 and 2.6 times the measured."}, "notes": ["BoltzTraP2 interpolated the bands from 2304 irreducible k-points. The sums over the Fermi surface are at 300 K, without spin–orbit coupling. The plasma frequency is Drude's, unscreened. All electrons are taken to have one mean free path λ, which isn't calculated. Correlations that make electrons heavier are left out."], "values": {"plasma_frequency_eV": 7.17, "rms_fermi_velocity_1e5_m_per_s": 7.4, "resistivity_times_mean_free_path_1e-16_ohm_m2": 7.47, "lowest_plasma_frequency_eV": 5.63, "highest_plasma_frequency_eV": 7.82, "resistivity_times_mean_free_path_along_best_axis_1e-16_ohm_m2": 6.14, "resistivity_times_mean_free_path_along_worst_axis_1e-16_ohm_m2": 13.2}, "structure": {"cell": {"a": 2.769, "c": 19.509}, "sites": [["Nb", "1a", 0, 0, 0], ["Mo", "2g", 0, 0, 0.2011], ["Mo", "2g", 0, 0, 0.4005], ["Ir", "1d", 0.5, 0.5, 0.5], ["Ir", "2h", 0.5, 0.5, 0.1051], ["Ir", "2h", 0.5, 0.5, 0.3021]], "relaxed_in": "r²SCAN", "starting_structure": "a calculated one from the Alexandria database"}, "ground_state": {"method": "r²SCAN", "program": "dft", "energy_above_hull_meV_per_atom": 41, "magnetic_order": "none"}, "notes_on_the_results": {"notes": ["The plasma frequency is 7.82 eV in the ab plane and 5.63 along c, with a root mean square of 7.17. On their own k-mesh, these sums have 0.54 states per eV and atom at the Fermi level.", "The resistivity times λ is 6.14 × 10⁻¹⁶ Ω m² in the ab plane and 13.2 along c, with a harmonic mean of 7.47."]}, "run_times": {"this_property": ["r²SCAN single point with band energies (10 atoms, 288 k-points, bands at 77 k-points): 17 s on 4 vCPUs (AMD EPYC).", "r²SCAN single point with band energies, 10 runs (10 atoms, 288 k-points): from 8 s (bands at 161 k-points) to 21 s (bands at 918 k-points) on 16 vCPUs (AMD EPYC), summing to 2.6 min.", "BoltzTraP2, band interpolation and Boltzmann transport, 5 runs (10 atoms): from 11 s (15 bands, 77 irreducible k-points) to 60 s (17 bands, 2,304 irreducible k-points) on 4 vCPUs, summing to 2.4 min.", "Together these used 53 vCPU-minutes."]}}